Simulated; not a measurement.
{"formula": "Li2UHf2Se6", "space_group": "C2/m", "property": "orbital make-up of the electronic states", "method": {"name": "r²SCAN, with Löwdin's projections of the states", "program": "our DFT code", "known_error": "In our tests on 61 crystals, our DFT code and VASP agreed within 0.05 eV on a centre and 1 point on a share nine times in ten, but another choice of orbitals often changes a share by 10 to 60% of itself, and typically moves a centre by 0.1 eV, or by 0.3 for an early metal's d and 0.7 for a metal's p."}, "notes": ["Our DFT code projects the states on free atoms' orbitals, made orthogonal by Löwdin's method, and our own script averages over energy, so counts and shares are approximate.", "A shell's centre is the mean energy of the middle 80% of its filled states, over all its element's atoms, and its marks are the means around their 10% and 90% points. Its count includes its share of the bonds, so a formally empty shell has one too.", "Energies are from the Fermi level, and states are counted down to −12 eV, or −17 for U 6d, Hf 5d and Se 4p. A shell may have gaps between its marks, so its centre is a mean and needn't be a level. Weight in a distant band can pull a mark far out, and the centre too.", "In reality the 5f states of U are much changed by spin–orbit coupling and by correlation, which are left out, so their figures are only a rough guide.", "Densities of states are of both spins, and are converged to about 5%, except beside narrow peaks and in dips. Those at the Fermi level are averaged over about 0.1 eV, so beside a steep edge they take in its tail.", "The rest of the states lies in shells that aren't named, such as most elements' outer s, or in no orbital, as between the atoms. Most metals' empty p shells aren't projected on, so their neighbours' counts and shares take in part of that weight.", "The d shell of U is wide enough to take in part of the neighbours' states, so its weight in the filled states and at the Fermi level can be too high.", "These states are calculated without spin–orbit coupling, which would split Hf 5d and Se 4p.", "The remaining notes are on the crystal's structure and ground state.", "A partly filled 5f shell has several states in r²SCAN, and a calculation can end in one that is up to 0.1 eV per atom above the lowest, with another gap and another ranking of the magnetic orders. In our tests, r²SCAN's volumes for metals with moments on uranium ran from 4% too small to 7% too large.", "DFT can miss strong correlation in the 5f bands of uranium, so the real states at the Fermi level may be quite different.", "r²SCAN can give a metal moments that are too large, or that the real one lacks, and can choose the wrong order."], "caution": "The crystal's structure or ground state is in some doubt; see the notes after the results.", "values": {"filled_shells": {"U 6d": {"electrons_per_atom": 2.3, "centre_eV": null, "lower_mark_eV": null, "upper_mark_eV": -1.6}, "U 5f": {"electrons_per_atom": 3.1, "centre_eV": -0.98, "lower_mark_eV": -3.1, "upper_mark_eV": -0.6}, "Hf 5d": {"electrons_per_atom": 2.7, "centre_eV": null, "lower_mark_eV": null, "upper_mark_eV": -0.7}, "Se 4p": {"electrons_per_atom": 4.6, "centre_eV": -4.06, "lower_mark_eV": -5.6, "upper_mark_eV": -2.7}}, "states_at_the_fermi_level_per_eV_per_atom": 0.3, "mean_states_per_eV_per_atom_in_ranges_from_the_fermi_level": {"−1.5 to 0 eV": 0.24, "−0.3 to 0 eV": 0.24, "0 to 0.3 eV": 0.39, "0 to 1.5 eV": 0.76}, "shares_at_the_fermi_level_percent": {"Hf 5d": 53, "U 6d": 18, "Se 4p": 14, "U 5f": 9, "the rest": 7}, "states_at_the_fermi_level_per_eV_per_atom_of_its_element": {"U 6d": 0.58, "U 5f": 0.3, "Hf 5d": 0.87, "Se 4p": 0.076}}, "structure": {"cell": {"a": 6.688, "b": 11.72, "c": 6.911, "beta": 108.96}, "sites": [["Li", "4g", 0, 0.1641, 0], ["U", "2c", 0, 0, 0.5], ["Hf", "4h", 0, 0.3346, 0.5], ["Se", "4i", 0.2732, 0, 0.2505], ["Se", "8j", 0.2427, 0.3213, 0.2538]], "relaxed_in": "r²SCAN", "starting_structure": "a calculated one from the Alexandria database"}, "ground_state": {"method": "r²SCAN", "program": "our DFT code", "energy_above_hull_meV_per_atom": 45, "magnetic_order": "ferromagnetic", "kind_of_order_is_decided_in_this_method": false}, "notes_on_the_results": {"notes": ["Part of U 6d lies far down, among the s bands, which pull its lower mark down to −14.2 eV, and can pull its centre too, which comes out at −5.31 eV, so neither is given as a value.", "Part of Hf 5d lies far down, among the s bands, which pull its lower mark down to −10.8 eV, and can pull its centre too, which comes out at −4.30 eV, so neither is given as a value.", "Within 1.5 eV of the Fermi level the density of states, per eV and atom and averaged over about 0.1 eV, is highest (1.33) at the upper end of that range. Unaveraged, it is under 0.002, as in a gap or a very light band, from about −1.98 to −0.98 eV.", "The remaining notes are on the crystal's structure and ground state.", "The ground state's moments on uranium are the spins alone, without the orbital moments that spin–orbit coupling brings. The real moments on uranium, and their order, may be quite different, and in many such metals they vanish.", "The magnetic order is undecided, since the lowest states are too close to rank with confidence."]}, "run_times": {"this_property": ["Our DFT code, r²SCAN single point with density of states, with its SCF unconverged (22 atoms, 144 k-points, 600-point k-mesh for the density of states, spin-polarised): 23 min on 16 vCPUs (Intel Xeon).", "Our DFT code, r²SCAN single point with density of states (22 atoms, 144 k-points, 600-point k-mesh for the density of states, spin-polarised): 34 min on 32 vCPUs (Intel Xeon).", "Together these used 24 vCPU-hours."]}}